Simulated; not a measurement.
{"formula": "La2AgGa", "space_group": "Fm-3m", "property": "optical response and colour of a metal", "method": {"name": "r²SCAN", "program": "dft", "known_error": "In our tests on 21 metals, its reflectance near 633 nm missed the measured one by 4 percentage points in the median, but by 19 to 28 in copper, TiN and AuAl₂, and in an earlier test by 38 in VN."}, "notes": ["The spectrum is that of independent particles, without local fields or spin–orbit coupling. The free electrons' damping isn't calculated, but taken as 0.1 eV. The transitions between bands are smeared by 0.1 eV, and their lifetimes, which would smooth peaks and dips, are left out.", "A reflectance is a flat surface's at normal incidence, and the colour is that of its mirror reflection in daylight. They and ε are means over polarisations. The film is free-standing and has that mean ε, and the sunlight is AM1.5G. The sphere is far smaller than the wavelength, and a value for a range is a mean over photon energy. The dip is the lowest clear local minimum from 390 to 750 nm, and its place is only rough.", "r²SCAN puts the filled d bands of Ag too high, so any transitions from them begin too low, in a true metal by some tenths of an eV. These are the figures of the magnetic order that is given, and can change much with that order. The plasma energy and colour can be far off if the moments are false. r²SCAN misplaces the f levels of La, so the transitions from or to them are unreliable.", "The lowest plasmon is taken as the first energy at which ε₁ rises through zero with an ε₂ under 2, or under 5 if that zero is sharp. The strongest peak of energy loss can lie far higher. Over 8 eV ε₁ often grazes zero, so the plasmon can be many eV wide, and another zero could have counted. Its energy hasn't been tested against measurement."], "caution": "The crystal's structure or ground state is in some doubt; see the notes after the results.", "structure": {"cell": {"a": 7.61}, "sites": [["La", "8c", 0.25, 0.25, 0.25], ["Ag", "4a", 0, 0, 0], ["Ga", "4b", 0.5, 0.5, 0.5]], "relaxed_in": "r²SCAN", "starting_structure": "a calculated one from the Materials Project"}, "values": {"unscreened_plasma_energy_of_free_electrons_eV": 2.84, "lowest_plasmon_eV": 11.21, "interband_onset_eV": null, "reflectance_percent": {"450 nm": 56, "550 nm": 58, "633 nm": 54, "650 nm": 54}, "permittivity_at_633_nm": {"ε1": -1.1, "ε2": 19}, "dip_in_reflectance": {"wavelength_nm": 630, "reflectance_percent": 54}, "interband_ε2": {"0.5 eV": 35, "0.75 eV": 66, "1 eV": 41, "1.25 eV": 28, "1.5 eV": 25, "2 eV": 19, "3 eV": 9.0, "5 eV": 6.2}, "plasmonic_quality_−ε1/ε2_at_633_nm": 0.06, "colour_CIELAB": {"L*": 81, "a*": -6, "b*": 2, "C*": 6}, "sunlight_absorbed_by_an_opaque_piece_percent": 41, "daylight_through_a_10_nm_film_percent": 22, "absorption_of_a_small_sphere_in_water_um2_per_um3": {"400 to 700 nm": 20, "700 to 1350 nm": 5.3}, "mean_interband_ε2_from_800_to_2500_nm": 41}, "ground_state": {"method": "r²SCAN", "program": "dft", "energy_above_hull_meV_per_atom": 25, "magnetic_order": "ferromagnetic", "kind_of_order_is_decided_in_this_method": false}, "notes_on_the_results": {"notes": ["The mean ε₁ first rises through zero at 0.42 eV, but with an ε₂ of 45 that is too damped to count as a plasmon. The lowest zero that is sharp, or has little loss, is the plasmon at 11.21 eV.", "Up to 8 eV, the mean ε₂ of the transitions between bands has local peaks of 66 at 0.8 eV and 9.4 at 4.8 eV. It is already over 1 at 0.3 eV, the lowest energy that is looked at, so no onset is given. A clear window, in which it stays under 1 just above the plasmon, is looked for only where the plasmon lies under 5 eV.", "Between 0.5 and 5 eV, a small sphere of it in water absorbs with its most prominent peak at 3.97 eV, where its cross-section for each volume is 64 μm² per μm³ and ε is −1.4 + 5.9i. By 5 eV that cross-section has risen further, to 86. The sphere's plasmon needs ε₁ near −3.5 and a small ε₂.", "The remaining notes are on the crystal's structure and ground state.", "DFT often gives a metal weak moments that the real one lacks, so this one's may not be real."]}, "run_times": {"this_property": ["r²SCAN single point with independent-particle optics (4 atoms, 2,000 k-points, 84 bands, k·p interpolation between the k-points, spin-polarised): 59 s on 4 vCPUs (AMD EPYC)."]}}